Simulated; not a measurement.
{"formula": "Ba2AgIn2", "space_group": "C2/m", "property": "relaxed structure and formation energy", "method": {"name": "r²SCAN", "program": "dft", "known_error": "On alloys and other crystals with few anions or none in our tests, it missed measured formation enthalpies by 0.05 eV per atom and volumes by 1.5% on average. Its competing phases and elements may have used any of our builds. Put on one zero, their energies agreed within 0.13 meV per atom in nine of ten, but about one magnetic run in fifty ended in another state."}, "notes": ["A learned potential took the relaxation's first steps, and DFT finished it. No distortion of lower symmetry was looked for, except any that an order of spins or orbitals brings, so the crystal may be unstable against one.", "The hull is built from a list of measured and predicted phases of these elements, in the same method. Most of those were relaxed by a learned potential and then loosely by DFT, which in a few left the potential's cell as it was.", "In our tests the cohesive energies of 22 transition metals missed by 0.4 eV per atom on average, and a compound carries its elements' errors in proportion.", "The states at the Fermi level are averaged over about 0.1 eV.", "A label such as Ba1 counts that element's sites, in the structure's order.", "The formation energy is relative to bcc Ba, fcc Ag and tetragonal In.", "Our list of phases has no other structure of this formula, so none was compared."], "structure": {"cell": {"a": 11.84, "b": 5.256, "c": 12.519, "beta": 117.63}, "sites": [["Ba", "4i", 0.0865, 0, 0.3835], ["Ba", "4i", 0.3175, 0, 0.8335], ["Ag", "4i", 0.3724, 0, 0.1462], ["In", "4i", 0.0887, 0, 0.9418], ["In", "4i", 0.3863, 0, 0.386]], "relaxed_in": "r²SCAN", "before_relaxation": {"source": "a calculated one from the Alexandria database", "space_group": "C2/m", "cell": {"a": 11.962, "b": 5.274, "c": 12.639, "beta": 118.22}, "sites": [["Ba", "4i", 0.0855, 0, 0.3848], ["Ba", "4i", 0.3183, 0, 0.8335], ["Ag", "4i", 0.3733, 0, 0.1476], ["In", "4i", 0.0892, 0, 0.9412], ["In", "4i", 0.3827, 0, 0.3849]]}}, "values": {"formation_energy_eV_per_atom": -0.451, "energy_above_hull_meV_per_atom": 64, "cohesive_energy_eV_per_atom": 2.8, "band_gap_eV": 0.0, "states_at_fermi_level_per_eV_per_atom": 0.78, "unenhanced_sommerfeld_coefficient_mJ_per_K2_per_mol_of_atoms": 1.83, "density_g_per_cm3": 5.89, "volume_Å3_per_atom": 34.51, "magnetic_order": "none", "dimensions_of_bonding": 3, "is_polar": false, "nearest_neighbours_Å": {"In–In": 2.87, "Ag–In": 2.93, "Ba–Ag": 3.54, "Ba–In": 3.54}, "neighbours": {"Ba1": "6 In at 3.54 to 3.80 Å, 2 Ag at 3.89 Å and 6 Ba (2 at 4.27, 2 at 4.29 and 2 at 4.47 Å)", "Ba2": "4 Ag (2 at 3.54, 1 at 3.56 and 1 at 3.66 Å), 7 In at 3.55 to 3.88 Å and 4 Ba (1 at 4.27, 2 at 4.29 and 1 at 4.40 Å)", "Ag": "4 In (1 at 2.93, 2 at 2.97 and 1 at 3.14 Å) and 6 Ba at 3.54 to 3.89 Å", "In1": "3 Ag (2 at 2.97 and 1 at 3.14 Å), 1 In at 3.06 Å and 6 Ba at 3.55 to 3.88 Å", "In2": "1 In at 2.87 Å, 1 Ag at 2.93 Å (In–In–Ag 127°) and 7 Ba at 3.54 to 3.80 Å"}, "lowest_mixture_of_other_formulas": [{"formula": "BaIn", "space_group": "Cmcm", "share_of_atoms": 0.4, "formation_energy_eV_per_atom": -0.579, "structure_is_from": "the Materials Project"}, {"formula": "BaAg2", "space_group": "P6/mmm", "share_of_atoms": 0.3, "formation_energy_eV_per_atom": -0.291, "structure_is_from": "the Materials Project"}, {"formula": "BaIn2", "space_group": "Imma", "share_of_atoms": 0.3, "formation_energy_eV_per_atom": -0.655, "structure_is_from": "the Materials Project"}], "energy_above_that_mixture_meV_per_atom": 64}, "notes_on_the_results": {"notes": ["The BaAg₂ in the mixture lies 7 meV per atom below a measured form, which is in space group Imma (COD 2009180).", "No lower state came from starting with parallel or opposed spins."]}, "run_times": {"relaxation_and_ground_state": ["The learned potential PET-MAD, first guess at the structure, which DFT may not use (10 atoms): 10 s on 4 vCPUs (AMD EPYC).", "r²SCAN single point, 4 runs (10 atoms): from 14 s (120 k-points, light settings) to 29 s (30 k-points, spin-polarised) on 4 vCPUs (Intel Xeon), summing to 77 s.", "r²SCAN single point, 8 runs: from 10 s (10 atoms, 120 k-points, spin-polarised, light settings) to 34 s (20 atoms, 60 k-points, spin-polarised, light settings) on 16 vCPUs, summing to 2.6 min.", "r²SCAN relaxation (10 atoms, 128 k-points, 5 steps): 12 s on 16 vCPUs (AMD EPYC).", "r²SCAN single point with band energies (10 atoms, 128 k-points, bands at 221 k-points): 23 s on 16 vCPUs (AMD EPYC).", "Together these used 57 vCPU-minutes."]}}